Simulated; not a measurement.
{"formula": "Tl3YSn2Se6", "space_group": "C2/m", "property": "band gap", "method": {"name": "HSE06, without phonons or spin–orbit coupling", "program": "dft", "known_error": "In our tests HSE06 closed several narrow gaps, of up to 0.3 eV, and an optical one of 0.75 eV. A zero can also be false where the real crystal has a lower symmetry."}, "notes": ["The calculation keeps the crystal's symmetry, so it could miss a gap that needs orbitals or charges to order, or atoms to pair."], "structure": {"cell": {"a": 7.084, "b": 12.354, "c": 8.016, "beta": 107.32}, "sites": [["Tl", "2a", 0, 0, 0], ["Tl", "4g", 0, 0.3345, 0], ["Y", "2d", 0, 0.5, 0.5], ["Sn", "4h", 0, 0.1671, 0.5], ["Se", "4i", 0.2319, 0, 0.7047], ["Se", "8j", 0.2385, 0.3329, 0.7094]], "relaxed_in": "r²SCAN+rVV10", "starting_structure": "a calculated one from the Alexandria database"}, "values": {"band_gap_eV": 0.0, "band_gap_with_spin_orbit_eV": null}, "ground_state": {"method": "r²SCAN+rVV10", "program": "dft", "energy_above_hull_meV_per_atom": 40, "band_gap_eV": 0.0, "band_gap_with_spin_orbit_eV": 0.0, "magnetic_order": "none"}, "notes_on_the_results": {"notes": ["HSE06 with spin–orbit coupling wasn't run, since so plain a metal would have no gap with it either."]}, "run_times": {"this_property": ["HSE06 single point with band energies (12 atoms, 48 k-points, bands at 10 k-points): 58 s on 16 vCPUs (Intel Xeon)."]}}